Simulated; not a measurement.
{"formula": "Cs2PaI5Br", "space_group": "I4mm", "property": "altermagnetism and spin splitting", "method": {"name": "r²SCAN+rVV10", "program": "dft", "known_error": "Its classing of a given order agreed with a second analysis for all 137 antiferromagnets in our tests, so it is as sure as the calculated order and structure."}, "notes": ["In the calculated order, spins are opposed in half of the Pa–Pa pairs at 8.28 Å and in all at 8.39 Å. The real crystal's pattern can be another.", "The values leave out spin–orbit coupling.", "The remaining notes are on the crystal's structure and ground state.", "Few compounds of Pa have been made, so a missing competing phase is likelier than usual.", "A partly filled 5f shell has several states in r²SCAN, and a calculation can end in one that is up to 0.1 eV per atom above the lowest, with another gap and another ranking of the magnetic orders.", "The moments on protactinium are the spins alone, without the orbital moment, which opposes the spin and is usually as large or larger. The real moments on protactinium, and their order, may be quite different, or they may vanish.", "r²SCAN puts the filled 5f levels of protactinium too high and the empty ones too low, so the real gap may be much wider than r²SCAN's, as it was by 1.5 to 2 eV in our tests of three dioxides.", "With spin–orbit coupling a gap in r²SCAN+rVV10 is usually too narrow, so it needn't be nearer the real one than the gap without.", "r²SCAN+rVV10 can choose the wrong magnetic order, or give one to a crystal that really has none."], "values": {"is_altermagnet": false, "largest_spin_moment_within_a_sphere_μB": 0.98}, "structure": {"cell": {"a": 8.392, "c": 11.538}, "sites": [["Cs", "4b", 0, 0.5, 0], ["Pa", "2a", 0, 0, 0.2454], ["I", "2a", 0, 0, 0.5066], ["I", "8c", 0.2551, 0.2551, 0.2513], ["Br", "2a", 0, 0, 0.0049]], "relaxed_in": "r²SCAN+rVV10", "starting_structure": "a calculated one from the Alexandria database"}, "ground_state": {"method": "r²SCAN+rVV10", "program": "dft", "energy_above_hull_meV_per_atom": 3, "magnetic_order": "antiferromagnetic"}, "notes_on_the_results": {"notes": ["It isn't an altermagnet, since a translation takes one spin's atoms to the other's, which makes the two spins' bands the same at every k-point. None of the orders that were searched is one.", "The remaining notes are on the crystal's structure and ground state.", "The spins lie 8.3 Å or more apart and hardly couple, so they would be paramagnetic at all but the lowest temperatures."]}}